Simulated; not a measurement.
{"title": "H₂O breaking the last Si–N back bond of (*N)Si(OH)₃, with a neighbouring group of the surface as the proton's relay, on amorphous Si₃N₄ with 4.3 NH₂ and 4.3 NH per nm² (after 2 H₂O), at site 3", "sort": "cleavage of the last back bond", "process": "chemical etching, by neutral molecules or atoms in a vacuum, with no ions, light or solvent", "equation": "(*N)Si(OH)₃ + H₂O(g) → *NH + Si(OH)₄(g)", "notation": "A star marks an atom that is bound to the rest of the solid, a dot a dangling bond, and (g) one molecule or atom in the gas.", "surface": "amorphous Si₃N₄ with 4.3 NH₂ and 4.3 NH per nm². On the reacting Si atom, OH took the place of NH₂. The surface had already been through (*N)₃Si(OH) + H₂O(g) → (*N)₂Si(OH)₂ + *NH. Then came (*N)₂Si(OH)₂ + H₂O(g) → (*N)Si(OH)₃ + *NH. Each earlier step gave the lowest such product that a search found, whatever its barrier. The values are those of this slab's site 3 alone, and a glass's other sites can differ widely, even with the same formula.", "molecules": ["H₂O, water"], "series": [{"series": "A molecule breaks one of a surface atom's bonds (the etchant: H₂O; the surface: amorphous Si₃N₄ with 4.3 NH₂ and 4.3 NH per nm²; the site: 3; the bond: to *N (a back bond); the atom's end groups: (OH)₃; the atom's bonds to the solid: 1; the earlier steps: 2 × H₂O)", "what_changes": "the proton's relay", "here": "a group of the surface"}, {"series": "A molecule breaks one of a surface atom's bonds (the etchant: H₂O; the proton's relay: a group of the surface; the atom's end groups: (OH)₃; the atom's bonds to the solid: 1; the earlier steps: 2 × H₂O; the kind of bond: one to the solid)", "what_changes": "the surface and its site", "here": "amorphous Si₃N₄ with 4.3 NH₂ and 4.3 NH per nm²; site 3; (*N)Si(OH)₃; bond to *N (a back bond)"}, {"series": "A molecule breaks one of a surface atom's bonds (the etchant: H₂O; the proton's relay: a group of the surface; the surface: amorphous Si₃N₄ with 4.3 NH₂ and 4.3 NH per nm²; the site: 3; the atom's end groups at first: (OH); the kind of bond: one to the solid; the earlier steps' gas: H₂O)", "what_changes": "the number of earlier steps on that atom", "here": "2, (*N)Si(OH)₃, bond to *N (a back bond)"}], "method": {"slab": "The slab was cut from a glass that learned NEP potentials quenched from the melt, and that r²SCAN+rVV10 relaxed to zero stress. Its lower part is held, and the cut bonds there are capped with H. The learned PET-MAD-S 1.6 annealed both the glass and the slab's top, and r²SCAN+rVV10 then chose among several forms. For this record DFT relaxed all but the 39 held atoms of the slab's 110 (Si₃₁N₄₅H₃₁O₃), in a periodic cell of 10.73 by 10.87 Å at 87° (1.16 nm²) that is 25 Å high. The cell's sides and the held atoms' places were set beforehand, with our DFT code, another plane-wave PAW code.", "dft": "Plane-wave PAW DFT in VASP 6.6.1, with a cutoff of 500 eV, the Γ point alone, Gaussian smearing of 0.01 eV and a dipole correction. Each gas is one molecule in a box, at the same cutoff. The PAW datasets are VASP's H_GW, N_GW_new, O_GW_new and Si, whose projectors are applied in real space on slabs. Structures were converged on r²SCAN+rVV10's own forces, to 0.03 eV/Å unless a doubt says otherwise, by our optimiser, in which a learned potential only chooses the next point. Each energy is then a single point from a fresh start, with its total moment held at a whole number. Where a closed shell on a slab had orbitals that polarise easily, or a narrow gap, a start with opposed moments was tried too, and a triplet if that won, if the gap was narrow or, in r²SCAN+rVV10, if one atom had filled and empty levels close together. A molecule with a small gap was tried at other total moments. Other methods began from r²SCAN+rVV10's moments, and on a slab kept an open shell's total. The lowest state is given, and that search can miss a lower one. The values in HSE06-D3(BJ), rev-vdW-DF2 and RPBE are such single points on r²SCAN+rVV10's structures, and not those methods' own minima or saddles. RPBE has no dispersion term, so can put a state that dispersion binds, as it does a large adsorbed molecule, far too high. Short launches in RPBE start each run, seed its spins, and print the charges of r²SCAN+rVV10's orbitals, which they then hold still. Their energies and forces, of which VASP can warn, aren't used. HSE06's exact exchange is on VASP's coarser grid (PRECFOCK = Fast), which by an estimate puts about 1% of such cases off by 0.02 to 0.05 eV, or over 10% of a small value.", "search": "Paths were searched with the potential PET-MAD (PET-MAD-S 1.6, learned from r²SCAN without spin), with D3(BJ) added. From 2 choices of reacting atoms it relaxed 166 poses with the bonds half made, tried to climb from 16 of them to saddles, and drove the bonds from 42 other starts, and found 5 paths, repeats included. 5 of the lowest paths were then tried in DFT. The record gives one that runs downhill from the gas if there is one, and otherwise the lowest, preferring those without side reactions. Each saddle has a negative curvature in DFT, and was followed down on both sides. A lower path, or another reaction altogether, may exist. Any barrier between the gas and the path's start wasn't searched for in DFT. Beside those counts, a second search from 25 new starts, with another learned potential, offered DFT two further paths. The path that is given came from it. The lowest product was also sought by a second search, from new starts. Paths were only sought at the bonds that have a relay nearby, but products at any of the site's like bonds.", "zero_point_terms": "They are harmonic, from the vibrations of 16 atoms at and around the reacting bonds, with all the others held. DFT's are from central differences of 0.03 Å, which soften the turning of an X–H, so that a free H₂'s or HF's reads up to about 200i cm⁻¹. "}, "known_errors": ["Where 17 saddles from the same search were set against experiments, mostly for small molecules on silicon and metals, r²SCAN+rVV10's energy from the gas was off by 0.38 eV on average (70% of their mean size), and too low in 16. Against seven measured activation energies of eliminations from silanes, halodisilanes and germanes in the gas, r²SCAN+rVV10 with zero-point terms was off by 0.18 eV on average (8%), and missed our mark on the changes between like reactions (0.28 eV off, or about 100% of their mean size). On those molecules ωB97M-V (7%) and CCSD(T) (5%) met our marks. The highest step of one atom's removal didn't predict the measured activation energies of eight whole etches of Si and SiO₂, and missed our mark. Three of those, all by halogens or their atoms, had a stage for which no path to a stable product was found, and the other five were off by 0.8 eV on average (about 80%). These checks, and any counts of repeated searches, are from calculations in our DFT code, another code. The quickest 26 of 28 steps that were searched afresh in both codes had the same sort of outcome, though in one a search found only a part of the path. Their r²SCAN+rVV10 barriers and other energies differed by a mean 0.018 eV (under 2%), and by at most 0.05 eV but for two reaction energies (0.13 and 0.28 eV), whose searches probably found different products. The other 2 weren't compared.", "In a random 44 steps with a whole barrier, a harder search from another seed moved that by a mean 0.04 eV (3%), and lowered no highest saddle by over 0.05 eV, but in two it found only a barrier 0.3 or 0.5 eV (5 or 48%) higher. Of eight with a partial or stray path, it lowered one by 1.05 eV (75% of those barriers' mean). Of 11 with no barrier, it gave a saddle in one. ", "Energies are electronic ones, extrapolated to no smearing, with no zero-point, thermal or entropy terms and no spin–orbit coupling. They hold for this slab and coverage, and the slab's size wasn't varied for this case.", "A surface that earlier steps prepared may not be in its lowest form. "], "doubts": ["This is one patch of 1.2 nm² of one glass, whose sites differ from each other and from other patches'. Its top has tetrahedra that share an edge, which may be unusually reactive."], "reacting_bonds": {"mechanism_searched": "The reacting Si atom gains OH, and the N atom from which it parts gains H. The proton goes by way of a neighbouring group of the surface, which takes it and gives up one of its own.", "site_and_mechanism": "by a relay", "bonds_to_form": ["Si63–O111", "N100–H112", "N66–H102"], "bonds_to_break": ["O111–H112", "N100–H102", "Si63–N66"]}, "outcome": "Three saddles were found on the path.", "values": [{"quantity": "barrier", "definition": "The energy of saddle 3 less that of the adsorbed complex. It's the path's largest rise from a minimum to a later saddle. The path itself starts 0.19 eV above the latter, and no barrier between those two was calculated. Each method takes its own largest such value, among the sound states that it calculated, so in RPBE it's from the adsorbed complex to saddle 1.", "eV": {"r²SCAN+rVV10": 1.38, "HSE06-D3(BJ)": 1.45, "rev-vdW-DF2": 1.31, "RPBE": 1.23}, "agreement": "The slab's 3 methods with dispersion span 0.14 eV, or 10% of r²SCAN+rVV10's value.", "zero_point_term_to_add_eV": {"r²SCAN+rVV10": -0.13}}, {"quantity": "saddle's energy from the gas", "definition": "The energy of saddle 3 less that of the reactants apart. It's negative where the saddle lies below the gas's level. Each method takes its own largest such value, among the sound states that it calculated, so in RPBE it's from the reactants apart to saddle 1.", "eV": {"r²SCAN+rVV10": 0.78, "HSE06-D3(BJ)": 0.88, "rev-vdW-DF2": 0.76, "RPBE": 1.02}, "agreement": "The slab's 3 methods with dispersion agree on the sign, and span 0.12 eV, or 15% of r²SCAN+rVV10's value. RPBE, without dispersion, has the same sign as r²SCAN+rVV10.", "zero_point_term_to_add_eV": {"r²SCAN+rVV10": -0.03}}, {"quantity": "reverse barrier", "definition": "The energy of saddle 3 less that of the path's end. It's the largest such rise on the way back from the path's end. Each method takes its own largest such value, among the sound states that it calculated, so in RPBE it's from the path's end to saddle 1.", "eV": {"r²SCAN+rVV10": 1.72, "HSE06-D3(BJ)": 1.73, "rev-vdW-DF2": 1.6, "RPBE": 1.69}, "agreement": "The slab's 3 methods with dispersion span 0.13 eV, or 8% of r²SCAN+rVV10's value.", "zero_point_term_to_add_eV": {"r²SCAN+rVV10": -0.11}}, {"quantity": "largest rise", "definition": "Each method's own largest rise from one state to a later one, between the reactants and the products, among the states that it calculated. In r²SCAN+rVV10 it's from the adsorbed complex to saddle 3.", "eV": {"r²SCAN+rVV10": 1.38, "HSE06-D3(BJ)": 1.45, "rev-vdW-DF2": 1.31, "RPBE": 1.23}, "agreement": "The slab's 3 methods with dispersion span 0.14 eV, or 10% of r²SCAN+rVV10's value.", "zero_point_term_to_add_eV": {"r²SCAN+rVV10": -0.13}}, {"quantity": "adsorption energy", "definition": "The energy of the adsorbed complex less that of the reactants apart. It's negative where the gas binds, before it reacts. Only places near the reacting sites were searched.", "eV": {"r²SCAN+rVV10": -0.59, "HSE06-D3(BJ)": -0.58, "rev-vdW-DF2": -0.55, "RPBE": -0.21}, "agreement": "The slab's 3 methods with dispersion agree on the sign, and span 0.04 eV, or 7% of r²SCAN+rVV10's value. RPBE, without dispersion, has the same sign as r²SCAN+rVV10.", "zero_point_term_to_add_eV": {"r²SCAN+rVV10": 0.09}}, {"quantity": "reaction energy", "definition": "The energy of the products apart less that of the reactants apart. It's negative where the step releases energy. The surface after was relaxed from this path's end, and may not be in its lowest form.", "eV": {"r²SCAN+rVV10": 0.04, "HSE06-D3(BJ)": 0.16, "rev-vdW-DF2": 0.07, "RPBE": -0.84}, "agreement": "The slab's 3 methods with dispersion agree on the sign, and span 0.12 eV. RPBE, without dispersion, has the opposite sign to r²SCAN+rVV10.", "zero_point_term_to_add_eV": {"r²SCAN+rVV10": 0.01}}, {"quantity": "reaction energy before anything leaves", "definition": "The energy of the path's end less that of the reactants apart.", "eV": {"r²SCAN+rVV10": -0.93, "HSE06-D3(BJ)": -0.86, "rev-vdW-DF2": -0.83, "RPBE": -0.67}, "agreement": "The slab's 3 methods with dispersion agree on the sign, and span 0.10 eV, or 11% of r²SCAN+rVV10's value. RPBE, without dispersion, has the same sign as r²SCAN+rVV10.", "zero_point_term_to_add_eV": {"r²SCAN+rVV10": 0.07}}, {"quantity": "desorption energy of what leaves", "definition": "The energy of the products apart less that of the path's end. It includes the surface's relaxation afterwards, and no barrier to it was searched for.", "eV": {"r²SCAN+rVV10": 0.98, "HSE06-D3(BJ)": 1.01, "rev-vdW-DF2": 0.9, "RPBE": -0.18}, "agreement": "The slab's 3 methods with dispersion agree on the sign, and span 0.11 eV, or 11% of r²SCAN+rVV10's value. RPBE, without dispersion, has the opposite sign to r²SCAN+rVV10.", "zero_point_term_to_add_eV": {"r²SCAN+rVV10": -0.06}}], "rate_constants": {"about": "log₁₀ of rates in s⁻¹ over one saddle at one site, by harmonic transition-state theory. Each takes its method's energies, and r²SCAN+rVV10's quantum vibrations of the atoms that the zero-point terms cover, with those under 50 cm⁻¹ raised to that. The spread is that of the methods with dispersion. It isn't the whole error, since tunnelling, other paths, anharmonic motion and the other atoms' entropy are left out. None is given where a barrier is too low for the theory, or from a molecule that the method binds by under 3kT. They haven't been checked against measurements, and aren't rates of growth or etching.", "tables": [{"of": "From the gas over saddle 3. It's for a free site and an ideal gas at 1 Torr, and holds while adsorbed molecules mostly desorb again. None is given where they would mostly fill the site. In RPBE another of the path's rises is larger, so there the step can be slower than this.", "rates": [{"celsius": 25, "log10_per_second": {"r²SCAN+rVV10": -9.3, "HSE06-D3(BJ)": -10.9, "rev-vdW-DF2": -9.0, "RPBE": -11.9}, "spread_in_decades": 1.9}, {"celsius": 250, "log10_per_second": {"r²SCAN+rVV10": -3.9, "HSE06-D3(BJ)": -4.8, "rev-vdW-DF2": -3.7, "RPBE": -5.4}, "spread_in_decades": 1.1}, {"celsius": 600, "log10_per_second": {"r²SCAN+rVV10": -0.9, "HSE06-D3(BJ)": -1.5, "rev-vdW-DF2": -0.8, "RPBE": -1.8}, "spread_in_decades": 0.7}]}, {"of": "From the adsorbed complex over saddle 3. The molecule can desorb instead, so this doesn't rank gases by how readily they react. In RPBE another of the path's rises is larger, so there the step can be slower than this.", "rates": [{"celsius": 25, "log10_per_second": {"r²SCAN+rVV10": -7.9, "HSE06-D3(BJ)": -9.2, "rev-vdW-DF2": -6.9, "RPBE": -4.0}, "spread_in_decades": 2.3}, {"celsius": 250, "log10_per_second": {"r²SCAN+rVV10": 1.2, "HSE06-D3(BJ)": 0.5, "rev-vdW-DF2": 1.8, "RPBE": null}, "spread_in_decades": 1.3}, {"celsius": 600, "log10_per_second": {"r²SCAN+rVV10": 6.1, "HSE06-D3(BJ)": 5.7, "rev-vdW-DF2": 6.5, "RPBE": null}, "spread_in_decades": 0.8}]}, {"of": "Backwards from the path's end over saddle 3. The molecule can desorb instead, so this doesn't rank gases by how readily they react.", "rates": [{"celsius": 25, "log10_per_second": {"r²SCAN+rVV10": -14.6, "HSE06-D3(BJ)": -14.9, "rev-vdW-DF2": -12.6, "RPBE": null}, "spread_in_decades": 2.3}, {"celsius": 250, "log10_per_second": {"r²SCAN+rVV10": -2.8, "HSE06-D3(BJ)": -3.0, "rev-vdW-DF2": -1.6, "RPBE": null}, "spread_in_decades": 1.4}, {"celsius": 600, "log10_per_second": {"r²SCAN+rVV10": 3.5, "HSE06-D3(BJ)": 3.4, "rev-vdW-DF2": 4.2, "RPBE": null}, "spread_in_decades": 0.8}]}]}, "notes": ["Where two minima follow each other on the path, the saddle between them wasn't located. They can differ in conformation or in bonding.", "A separate search over sites and conformers found no product of this equation alone that lies more than 0.05 eV below this path's."], "states": {"about": "All of these are r²SCAN+rVV10's, unless a key names another method. An atom's number is its place in the cell, and a bonded neighbour is any atom within about 1.3 times the sum of the covalent radii, which at a saddle can be a mere contact. Energies count from the surface before the step, with any arriving gas far away. An imaginary wavenumber is from DFT's curvature along a direction that the optimiser's model gave, so its size is roughly a lower limit. Stiff vibrations are the harmonic ones above 1300 cm⁻¹, of the atoms around the reacting bonds alone. A slab's gap and edges are those of the whole thin slab at its k-points, surface states and underside included, so they aren't the material's own. Where a molecule has no bound empty level, its LUMO is a state of its box. The dipole is the whole cell's, and is positive where its positive end is on top. Bader's charges are from VASP's smooth valence density, in basins that critic2 found, and in tests lay up to 0.23 e from those of our DFT code (about 6% of Si's, and 10% of H's). ", "in_order": [{"state": "the surface before the step", "is": "a minimum", "lengths_Å": {"N66–H102": 3.47, "N100–H102": 1.01, "Si63–N66": 1.75}, "stiff_vibrations_per_cm": [1564, 3307, 3499, 3557, 3586, 3723], "bonded_neighbours_Å": {"Si63": "O105 1.62, O103 1.64, O108 1.64, N66 1.75", "N66": "Si63 1.75, Si71 1.76, Si51 1.76", "N100": "H102 1.01, H101 1.01, Si71 1.73", "H102": "N100 1.01"}, "bader_charges_e": {"Si63": 3.18, "N66": -2.31, "N100": -1.67, "H102": 0.45}, "gap_eV": {"r²SCAN+rVV10": 4.05, "HSE06-D3(BJ)": 4.82}, "band_edges_from_the_vacuum_eV": {"r²SCAN+rVV10": {"highest_filled": -5.31, "lowest_empty": -1.26}, "HSE06-D3(BJ)": {"highest_filled": -5.97, "lowest_empty": -1.15}}, "dipole_e_Å": -0.03}, {"state": "the arriving gas", "is": "a molecule of H₂O", "lengths_Å": {"O111–H112": 0.96}, "stiff_vibrations_per_cm": [1629, 3778, 3882], "bonded_neighbours_Å": {"O111": "H112 0.96, H113 0.96", "H112": "O111 0.96"}, "bader_charges_e": {"O111": -1.25, "H112": 0.62}, "homo_lumo_gap_eV": {"r²SCAN+rVV10": 7.19, "HSE06-D3(BJ)": 7.95}}, {"state": "the adsorbed complex", "is": "a minimum off the path, the lowest that was found with the gas whole, which may lie at another site", "energy_eV": -0.59, "lengths_Å": {"O111–H112": 0.96, "H113–O103": 1.77, "O111–H98": 1.95}, "bonded_neighbours_Å": {"H98": "N97 1.02", "O103": "H104 0.97, Si63 1.65", "O111": "H112 0.96, H113 0.98", "H112": "O111 0.96", "H113": "O111 0.98"}, "bader_charges_e": {"H98": 0.5, "O103": -1.47, "O111": -1.32, "H112": 0.64, "H113": 0.68, "sum over the atoms from the gas": 0.0}, "gap_eV": {"r²SCAN+rVV10": 4.01, "HSE06-D3(BJ)": 4.73}, "dipole_e_Å": 0.14}, {"state": "the path's start", "is": "a minimum", "energy_eV": -0.4, "lengths_Å": {"Si63–O111": 3.42, "N100–H112": 1.9, "N66–H102": 3.75, "O111–H112": 0.98, "N100–H102": 1.02, "Si63–N66": 1.75}}, {"state": "saddle 1", "is": "a saddle", "energy_eV": 0.47, "lengths_Å": {"Si63–O111": 1.97, "N100–H112": 1.51, "N66–H102": 3.59, "O111–H112": 1.08, "N100–H102": 1.02, "Si63–N66": 1.8}, "angles_deg": {"H112–O111–Si63": 92, "N66–Si63–O111": 124, "O111–H112–N100": 165, "H102–N100–H112": 110, "N100–H102–N66": 40, "Si63–N66–H102": 82}, "bonded_neighbours_Å": {"Si63": "O103 1.66, O105 1.70, O108 1.72, O111 1.97, N66 1.80", "N66": "Si71 1.73, Si51 1.75, Si63 1.80", "N100": "H102 1.02, H101 1.02, Si71 1.79", "H102": "N100 1.02", "O111": "H113 0.97, H112 1.08, Si63 1.97", "H112": "O111 1.08"}, "bader_charges_e": {"Si63": 3.18, "N66": -2.29, "N100": -1.62, "H102": 0.47, "O111": -1.36, "H112": 0.62}, "gap_eV": {"r²SCAN+rVV10": 3.83, "HSE06-D3(BJ)": 4.45}, "dipole_e_Å": 0.35}, {"state": "intermediate 1", "is": "a minimum", "energy_eV": 0.09, "lengths_Å": {"Si63–O111": 1.72, "N100–H112": 1.03, "N66–H102": 3.35, "O111–H112": 1.88, "N100–H102": 1.05, "Si63–N66": 1.86}}, {"state": "saddle 2", "is": "a saddle", "energy_eV": 0.3, "lengths_Å": {"Si63–O111": 1.71, "N100–H112": 1.02, "N66–H102": 3.33, "O111–H112": 2.98, "N100–H102": 1.06, "Si63–N66": 2.11}, "angles_deg": {"H112–O111–Si63": 66, "N66–Si63–O111": 157, "O111–H112–N100": 133, "H102–N100–H112": 112, "N100–H102–N66": 60, "Si63–N66–H102": 75}, "bonded_neighbours_Å": {"Si63": "O103 1.67, O108 1.68, O105 1.69, O111 1.71, N66 2.11", "N66": "Si71 1.68, Si51 1.72, Si63 2.11", "N100": "H112 1.02, H101 1.03, H102 1.06, Si71 1.85", "H102": "N100 1.06", "O111": "H113 0.96, Si63 1.71", "H112": "N100 1.02"}, "bader_charges_e": {"Si63": 3.19, "N66": -2.24, "N100": -1.55, "H102": 0.55, "O111": -1.45, "H112": 0.5}, "gap_eV": {"r²SCAN+rVV10": 3.88, "HSE06-D3(BJ)": 4.57}, "dipole_e_Å": 0.16}, {"state": "intermediate 2", "is": "a minimum", "energy_eV": -0.43, "lengths_Å": {"Si63–O111": 1.65, "N100–H112": 1.02, "N66–H102": 3.24, "O111–H112": 4.48, "N100–H102": 1.07, "Si63–N66": 3.67}}, {"state": "intermediate 3", "is": "a minimum", "energy_eV": -0.4, "lengths_Å": {"Si63–O111": 1.65, "N100–H112": 1.02, "N66–H102": 2.92, "O111–H112": 5.19, "N100–H102": 1.02, "Si63–N66": 3.66}}, {"state": "saddle 3", "is": "a saddle", "energy_eV": 0.78, "lengths_Å": {"Si63–O111": 1.64, "N100–H112": 1.01, "N66–H102": 1.42, "O111–H112": 5.35, "N100–H102": 1.3, "Si63–N66": 3.68}, "angles_deg": {"H112–O111–Si63": 51, "N66–Si63–O111": 142, "O111–H112–N100": 50, "H102–N100–H112": 120, "N100–H102–N66": 126, "Si63–N66–H102": 60}, "imaginary_wavenumber_per_cm": 1513, "bonded_neighbours_Å": {"Si63": "O108 1.62, O103 1.63, O111 1.64, O105 1.64", "N66": "Si71 1.70, Si51 1.71", "N100": "H112 1.01, H101 1.01, H102 1.30, Si71 1.81", "H102": "N100 1.30, Si71 1.82", "O111": "H113 0.96, Si63 1.64", "H112": "N100 1.01"}, "bader_charges_e": {"Si63": 3.21, "N66": -2.1, "N100": -1.53, "H102": 0.47, "O111": -1.44, "H112": 0.47}, "gap_eV": {"r²SCAN+rVV10": 3.73, "HSE06-D3(BJ)": 4.31}, "dipole_e_Å": 0.45, "other_bonds_since_the_reactants": "Si71–H102 formed"}, {"state": "the path's end", "is": "a minimum", "energy_eV": -0.93, "lengths_Å": {"Si63–O111": 1.63, "N100–H112": 1.01, "N66–H102": 1.03, "O111–H112": 4.49, "N100–H102": 2.73, "Si63–N66": 3.54}, "stiff_vibrations_per_cm": [1576, 3242, 3286, 3495, 3498, 3531, 3580, 3862], "bonded_neighbours_Å": {"Si63": "O108 1.63, O111 1.63, O103 1.63, O105 1.64", "N66": "H102 1.03, Si71 1.74, Si51 1.75", "N100": "H101 1.01, H112 1.01, Si71 1.72", "H102": "N66 1.03", "O111": "H113 0.96, Si63 1.63", "H112": "N100 1.01"}, "bader_charges_e": {"Si63": 3.22, "N66": -1.98, "N100": -1.63, "H102": 0.45, "O111": -1.46, "H112": 0.44}, "gap_eV": {"r²SCAN+rVV10": 3.98, "HSE06-D3(BJ)": 4.65}, "dipole_e_Å": 0.17}, {"state": "the surface after the step", "is": "a minimum", "lengths_Å": {"N100–H112": 1.01, "N66–H102": 1.02, "N100–H102": 3.09}, "stiff_vibrations_per_cm": [1571, 3441, 3494, 3577], "bonded_neighbours_Å": {"N66": "H102 1.02, Si71 1.72, Si51 1.73", "N100": "H112 1.01, H101 1.01, Si71 1.72", "H102": "N66 1.02", "H112": "N100 1.01"}, "bader_charges_e": {"N66": -2.0, "N100": -1.61, "H102": 0.44, "H112": 0.43}, "gap_eV": {"r²SCAN+rVV10": 3.87, "HSE06-D3(BJ)": 4.46}, "band_edges_from_the_vacuum_eV": {"r²SCAN+rVV10": {"highest_filled": -4.65, "lowest_empty": -0.78}, "HSE06-D3(BJ)": {"highest_filled": -5.3, "lowest_empty": -0.84}}, "dipole_e_Å": 0.4}, {"state": "the leaving gas", "is": "a molecule of SiH₄O₄", "lengths_Å": {"Si63–O111": 1.63}, "stiff_vibrations_per_cm": [3856, 3858, 3861, 3866], "bonded_neighbours_Å": {"Si63": "O105 1.63, O108 1.63, O103 1.63, O111 1.63", "O111": "H113 0.96, Si63 1.63"}, "bader_charges_e": {"Si63": 3.22, "O111": -1.46}, "homo_lumo_gap_eV": {"r²SCAN+rVV10": 7.21, "HSE06-D3(BJ)": 7.93}}]}, "structures": {"about": "Positions in Å of the reacting groups and the atoms that hold them, with the vacuum along +z. The minima and saddles are r²SCAN+rVV10's. The slab is periodic in its plane, so two bonded atoms may be printed a cell apart.", "the path's start": "Si51 3.60 2.46 11.71; Si63 2.44 3.84 14.22; N66 2.35 2.64 12.95; Si71 1.25 1.31 13.30; N100 0.58 1.39 14.90; H101 1.22 0.94 15.56; H102 -0.29 0.86 14.92; O103 3.56 5.02 13.98; H104 3.26 5.84 13.56; O105 2.86 3.14 15.61; H107 2.21 3.22 16.34; O108 0.96 4.56 14.32; H110 0.45 4.46 13.48; O111 0.50 3.32 16.99; H112 0.34 2.73 16.23; H113 0.29 4.20 16.64", "saddle 1": "Si51 3.58 2.46 11.73; Si63 2.52 3.71 14.34; N66 2.30 2.62 12.92; Si71 1.25 1.30 13.26; N100 0.64 1.38 14.93; H101 0.97 0.56 15.42; H102 -0.38 1.35 14.94; O103 3.58 4.99 14.31; H104 3.17 5.80 13.96; O105 3.61 2.63 15.08; H107 3.81 2.87 15.99; O108 1.11 4.63 14.03; H110 0.63 4.36 13.21; O111 1.59 3.48 16.06; H112 1.12 2.56 15.73; H113 0.89 4.15 16.00", "saddle 2": "Si51 3.57 2.49 11.74; Si63 2.53 3.86 14.64; N66 2.31 2.69 12.89; Si71 1.31 1.36 13.16; N100 0.52 1.36 14.84; H101 0.24 0.39 15.01; H102 -0.34 1.96 14.78; O103 3.63 4.96 14.04; H104 3.26 5.82 13.81; O105 3.42 2.52 15.16; H107 3.60 2.66 16.10; O108 0.96 4.36 14.30; H110 0.66 4.21 13.39; O111 2.33 4.30 16.28; H112 1.16 1.66 15.58; H113 1.63 4.95 16.41", "saddle 3": "Si51 3.60 2.46 11.72; Si63 2.45 5.47 15.11; N66 2.32 2.58 12.84; Si71 1.26 1.29 13.16; N100 1.26 1.81 14.89; H101 0.64 2.53 15.25; H102 2.24 2.38 14.25; O103 3.62 6.29 14.32; H104 3.35 6.87 13.56; O105 3.28 4.41 16.06; H107 4.22 4.43 15.90; O108 1.36 4.73 14.17; H110 1.70 4.00 13.57; O111 1.51 6.43 16.04; H112 1.46 1.10 15.59; H113 1.95 6.87 16.77", "the path's end": "Si51 3.61 2.44 11.67; Si63 2.91 5.26 15.06; N66 2.32 2.55 12.85; Si71 1.22 1.28 13.31; N100 0.67 1.61 14.90; H101 -0.15 1.08 15.17; H102 2.84 2.77 13.71; O103 3.88 6.35 14.33; H104 3.47 6.90 13.62; O105 3.77 3.87 15.20; H107 4.58 3.79 14.66; O108 1.52 5.01 14.24; H110 1.47 4.19 13.72; O111 2.41 5.78 16.52; H112 1.37 1.50 15.62; H113 3.08 6.18 17.08"}, "run_times": ["relaxations with the learned potential PET-MAD and D3(BJ), 2 runs (104 to 110 atoms): 175 to 658 s each on 8 vCPUs (AMD EPYC).", "r²SCAN+rVV10 relaxation in VASP, with the learned potential PET-MAD choosing the steps, 2 runs (104 atoms): 338 to 339 s each on 16 vCPUs (AMD EPYC).", "r²SCAN+rVV10 single point in VASP, after a rough start in RPBE, 31 runs (104 to 113 atoms): 148 to 265 s each on 32 vCPUs (AMD EPYC, Intel Xeon).", "search for the lowest product with the learned potential PET-MAD and D3(BJ), 4 runs (107 to 113 atoms): 530 to 845 s each on 16 vCPUs (AMD EPYC, Intel Xeon).", "r²SCAN+rVV10 relaxation in VASP, with the learned potential PET-MAD choosing the steps, 21 runs (104 to 113 atoms): 149 to 665 s each on 32 vCPUs (AMD EPYC, Intel Xeon).", "r²SCAN+rVV10 relaxation of a molecule in VASP, with the learned potential PET-MAD choosing the steps, 3 runs (3 to 9 atoms): 79 to 365 s each on 8 vCPUs (AMD EPYC, Intel Xeon).", "r²SCAN+rVV10 single point of a molecule in VASP, after a rough start in RPBE, 3 runs (3 to 9 atoms): 91 to 159 s each on 8 vCPUs (AMD EPYC, Intel Xeon).", "search for the step's paths with the learned potential PET-MAD and D3(BJ) (113 atoms): 14,308 s on 16 vCPUs (AMD EPYC).", "starts for a second search with the learned potential PET-MAD and D3(BJ) (113 atoms): 738 s on 8 vCPUs (AMD EPYC).", "searches for saddles and their ends with a learned potential, and not DFT (113 atoms): 184 s on one shared H100.", "single points on a second search's paths with the learned potential PET-MAD and D3(BJ) (113 atoms): 421 s on 4 vCPUs (AMD EPYC).", "r²SCAN+rVV10 search for saddles and their ends in VASP, with the learned potential PET-MAD choosing the steps (113 atoms): 10,952 s on 32 vCPUs (AMD EPYC).", "first guesses at the step's saddles with the learned potential PET-MAD and D3(BJ) (113 atoms): 814 s on 16 vCPUs (AMD EPYC).", "relaxations with a learned potential, and not DFT (104 atoms): 26 s on one shared H100.", "checks of the proposed structures with the learned potential PET-MAD and D3(BJ) (113 atoms): 88 s on 8 vCPUs (AMD EPYC).", "rev-vdW-DF2 single point of a molecule in VASP, after a rough start in RPBE, 2 runs (3 to 9 atoms): 38 to 58 s each on 8 vCPUs (AMD EPYC, Intel Xeon).", "RPBE single point of a molecule in VASP, after a rough start in RPBE, 2 runs (3 to 9 atoms): 19 to 32 s each on 8 vCPUs (AMD EPYC, Intel Xeon).", "HSE06-D3(BJ) single point of a molecule in VASP, after a rough start in RPBE, 2 runs (3 to 9 atoms): 25 to 48 s each on 8 vCPUs (AMD EPYC, Intel Xeon).", "rev-vdW-DF2 single point in VASP, after a rough start in RPBE, 7 runs (104 to 113 atoms): 122 to 174 s each on 16 vCPUs (AMD EPYC, Intel Xeon).", "RPBE single point in VASP, after a rough start in RPBE, 7 runs (104 to 113 atoms): 106 to 145 s each on 16 vCPUs (AMD EPYC, Intel Xeon).", "HSE06-D3(BJ) single point in VASP, after a rough start in RPBE, 7 runs (104 to 113 atoms): 136 to 260 s each on 32 vCPUs (AMD EPYC, Intel Xeon).", "r²SCAN+rVV10 force constants by finite differences in VASP, 7 runs (104 to 113 atoms): 2,445 to 6,053 s each on 32 vCPUs (AMD EPYC, Intel Xeon).", "r²SCAN+rVV10 force constants by finite differences in VASP, 2 runs (3 to 9 atoms): 425 to 1,741 s each on 8 vCPUs (AMD EPYC, Intel Xeon)."]}